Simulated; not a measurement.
{"title": "GeH₃SiH₃(g) → GeH₃* + SiH₃*, at two bonded surface atoms (bare Si and bare Si) on otherwise H-covered Si(110)", "sort": "dissociative adsorption", "process": "epitaxy on Si from the vapour, or its doping, pretreatment or contamination", "equation": "GeH₃SiH₃(g) → GeH₃* + SiH₃*", "surface": "H-covered Si(110): unreconstructed. Each dangling bond bears H, except at the reacting site. The site is two bonded surface atoms (Si and Si), which are bare. What it costs to uncover a site isn't counted. In the equation, * marks a group on the surface.", "molecules": ["germylsilane"], "series": [{"series": "dissociative adsorption, as the reaction changes (crystal: Si; face: (110); cover of the other sites: H; at two bonded surface atoms (bare Si and bare Si))", "what_changes": "the reaction", "here": "GeH₃SiH₃(g) → GeH₃* + SiH₃*"}, {"series": "dissociative adsorption, as the face changes (reaction: GeH₃SiH₃(g) → GeH₃* + SiH₃*; crystal: Si; cover of the other sites: H)", "what_changes": "the face", "here": "(110), at two bonded surface atoms (bare Si and bare Si)"}, {"series": "dissociative adsorption, as the crystal changes (reaction: GeH₃SiH₃(g) → GeH₃* + SiH₃*; face: (110); cover of the other sites: H; site: two bonded surface atoms)", "what_changes": "the crystal", "here": "Si, at two bonded surface atoms (bare Si and bare Si)"}], "method": {"slab": "The slab has 5 atomic layers, and was built at the bulk's r²SCAN+rVV10 lattice constants. Its lowest layer is held, as is the underside's ending of H. The top's reconstruction and cover were chosen, and weren't tested against others. For this record DFT relaxed all but the 24 held atoms of the slab's 82 (Si₆₀H₂₂), in a periodic cell of 11.53 by 10.87 Å at 90° (1.25 nm²) that is 27.5 Å high. Any DFT that went into making the slab beforehand, as for its lattice constants, was done in our DFT code, another plane-wave PAW code.", "dft": "Plane-wave PAW DFT in VASP 6.6.1, with a cutoff of 500 eV, a 2×2 mesh of k-points shifted from Γ by 0.5 and 0.5 of a step, Gaussian smearing of 0.02 eV and a dipole correction. Each gas is one molecule in a box, at the same cutoff. The PAW datasets are VASP's Ge_d, H_GW and Si, whose projectors are applied in real space on slabs. Structures were converged on r²SCAN+rVV10's own forces, to 0.03 eV/Å unless a doubt says otherwise, by our optimiser, in which a learned potential only chooses the next point. Each energy is then a single point from a fresh start, with its total moment held at a whole number. Where a closed shell on a slab had orbitals that polarise easily, or a narrow gap, a start with opposed moments was tried too, and a triplet if that won, if the gap was narrow or, in r²SCAN+rVV10, if one atom had filled and empty levels close together. A molecule with a small gap was tried at other total moments. Other methods began from r²SCAN+rVV10's moments, and on a slab kept an open shell's total. The lowest state is given, and that search can miss a lower one. The values in HSE06-D3(BJ), rev-vdW-DF2 and RPBE are such single points on r²SCAN+rVV10's structures, and not those methods' own minima or saddles. RPBE has no dispersion term, so can put a state that dispersion binds, as it does a large adsorbed molecule, far too high. Short launches in RPBE start each run, seed its spins, and print the charges of r²SCAN+rVV10's orbitals, which they then hold still. Their energies and forces, of which VASP can warn, aren't used.", "search": "Paths were searched with the potential PET-MAD (PET-MAD-S 1.6, learned from r²SCAN without spin), with D3(BJ) added. From 2 choices of reacting atoms it relaxed 105 poses with the bonds half made, tried to climb from 13 of them to saddles, and drove the bonds from 10 other starts, and found 12 paths, repeats included. 2 of the lowest paths were then tried in DFT. The record gives one that runs downhill from the gas if there is one, and otherwise the lowest, preferring those without side reactions. Each saddle has a negative curvature in DFT, and was followed down on both sides. A lower path, or another reaction altogether, may exist. Any barrier between the gas and the path's start wasn't searched for in DFT.", "clusters": "A value “on a cluster” is the slab's in HSE06-D3(BJ), plus the named method's less HSE06-D3(BJ)'s on H18GeSi7, which is cut from each structure around the reacting atoms, with H on its 10 cut bonds. A gas is its own cluster. Those runs are PySCF's, all-electron and scalar-relativistic (X2C), with density fitting and no counterpoise correction. The functionals are in x2c-TZVPPall with added diffuse functions, and the VV10 and rVV10 terms are evaluated on densities that were converged without them. CCSD(T) is on restricted Hartree–Fock orbitals in x2c-TZVPPall, with a frozen core, and without the empty natural orbitals that MP2 and HSE06 hardly fill. MP2 adds those orbitals and the step to x2c-QZVPPall with diffuse functions, without extrapolating. Whatever the cluster leaves out, such as most of a molecule's binding by dispersion, stays the hybrid's. As a test of the cut, the change from r²SCAN+rVV10 to HSE06-D3(BJ) in the barrier differs by 0.05 eV between cluster and slab, or 7% of that value. In six other cases, ωB97M-V's values on a cluster lay a mean 0.07 eV (6%) from its values on the whole slab in our DFT code, mostly binding more, and 0.19 eV (25%) for one adsorption.", "zero_point_terms": "They are harmonic, from the vibrations of 16 atoms at and around the reacting bonds, with all the others held. Each is for r²SCAN+rVV10's own states, and needn't suit a method whose value is between others. DFT's are from central differences of 0.03 Å, which soften the turning of an X–H, so that a free H₂'s or HF's reads up to about 200i cm⁻¹. "}, "known_errors": ["This sort of step missed our check against measurements. Against 3 measured activation energies of hydrides' and HCl's sticking on Si(001) and Ge(001), with zero-point terms added and the lowest of our mechanisms for each, r²SCAN+rVV10 was off by 0.33 eV on average (98% of their mean size), and too low in each. On the same structures the error was 0.26 eV (77%) in HSE06-D3(BJ), 0.21 eV (62%) in rev-vdW-DF2, 0.19 eV (57%) in RPBE. An apparent activation energy of sticking is only a rough measure of the saddle's energy from the gas. These checks, and any counts of repeated searches, are from calculations in our DFT code, another code. On our DFT code's structures for 81 cases, VASP's barriers and energies differed from that code's by a mean 0.016 eV in r²SCAN+rVV10 (1.4% of their mean size), by 0.009 eV or less in HSE06-D3(BJ) and RPBE (under 1%), and by 0.031 eV in rev-vdW-DF2 (3%). In the 38 quickest of 64 cases that were repeated whole, r²SCAN+rVV10's values differed by a median 0.013 eV (1%). But three of those searches ended with another path or site, and had values up to fourfold, or 1.5 eV, apart.", "In 94 random steps of this kind, a second search with two to four times the tries found a path more than 0.1 eV lower, or one with no barrier, in 6, where barriers averaged 1.0 eV. Six slower ones hadn't ended, and neither search can find a mechanism that wasn't among its routes.", "In our DFT code, a finer k-mesh moved barriers and reaction energies by under 0.01 eV on average (under 1%), and by 0.17 eV at most.", "Energies are electronic ones, extrapolated to no smearing, with no zero-point, thermal or entropy terms and no spin–orbit coupling. They hold for this slab and coverage, and the slab's size wasn't varied for this case."], "doubts": ["Some of these results are doubtful; see the notes after them."], "reacting_bonds": {"site_and_mechanism": "GeH₃ goes to a surface Si atom and SiH₃ to the other", "bonds_to_form": ["Ge83–Si2", "Si84–Si5"], "bonds_to_break": ["Ge83–Si84"]}, "outcome": "One saddle was found on the path.", "values": [{"quantity": "barrier", "definition": "The energy of the saddle less that of the adsorbed complex. The path itself starts 0.10 eV above the latter, and no barrier between those two was calculated.", "eV": {"r²SCAN+rVV10": 0.68, "CCSD(T) on a cluster": 0.92, "HSE06-D3(BJ)": 0.7, "rev-vdW-DF2": 0.65, "RPBE": 0.7, "ωB97M-V on a cluster": 0.94}, "agreement": "The slab's 3 methods with dispersion span 0.05 eV, or 7% of r²SCAN+rVV10's value.", "zero_point_term_to_add_eV": {"r²SCAN+rVV10": -0.07}}, {"quantity": "saddle's energy from the gas", "definition": "The energy of the saddle less that of the reactants apart. It's negative where the saddle lies below the gas's level.", "eV": {"r²SCAN+rVV10": 0.1, "CCSD(T) on a cluster": 0.37, "HSE06-D3(BJ)": 0.0, "rev-vdW-DF2": 0.1, "RPBE": 0.84, "ωB97M-V on a cluster": 0.32}, "agreement": "The slab's 3 methods with dispersion span 0.10 eV. RPBE, without dispersion, has the same sign as r²SCAN+rVV10.", "zero_point_term_to_add_eV": {"r²SCAN+rVV10": -0.04}}, {"quantity": "reverse barrier", "definition": "The energy of the saddle less that of the path's end.", "eV": {"r²SCAN+rVV10": 2.69, "CCSD(T) on a cluster": 3.06, "HSE06-D3(BJ)": 2.77, "rev-vdW-DF2": 2.48, "RPBE": 2.33, "ωB97M-V on a cluster": 2.99}, "agreement": "The slab's 3 methods with dispersion span 0.29 eV, or 11% of r²SCAN+rVV10's value.", "zero_point_term_to_add_eV": {"r²SCAN+rVV10": -0.1}}, {"quantity": "largest rise", "definition": "Each method's own largest rise from one state to a later one, between the reactants and the products, among the states that it calculated. In r²SCAN+rVV10 it's from the adsorbed complex to the saddle.", "eV": {"r²SCAN+rVV10": 0.68, "CCSD(T) on a cluster": 0.92, "HSE06-D3(BJ)": 0.7, "rev-vdW-DF2": 0.65, "RPBE": 0.84, "ωB97M-V on a cluster": 0.94}, "agreement": "The slab's 3 methods with dispersion span 0.05 eV, or 7% of r²SCAN+rVV10's value.", "zero_point_term_to_add_eV": {"r²SCAN+rVV10": -0.07}}, {"quantity": "adsorption energy", "definition": "The energy of the adsorbed complex less that of the reactants apart. It's negative where the gas binds, before it reacts. Only places near the reacting sites were searched.", "eV": {"r²SCAN+rVV10": -0.58, "CCSD(T) on a cluster": -0.55, "HSE06-D3(BJ)": -0.7, "rev-vdW-DF2": -0.55, "RPBE": 0.14, "ωB97M-V on a cluster": -0.62}, "agreement": "The slab's 3 methods with dispersion agree on the sign, and span 0.15 eV, or 26% of r²SCAN+rVV10's value. RPBE, without dispersion, has the opposite sign to r²SCAN+rVV10.", "zero_point_term_to_add_eV": {"r²SCAN+rVV10": 0.02}}, {"quantity": "reaction energy", "definition": "The energy of the path's end less that of the reactants apart. It's negative where the step releases energy. The product is the minimum in which this path ends, and may not be the lowest.", "eV": {"r²SCAN+rVV10": -2.59, "CCSD(T) on a cluster": -2.69, "HSE06-D3(BJ)": -2.77, "rev-vdW-DF2": -2.38, "RPBE": -1.5, "ωB97M-V on a cluster": -2.67}, "agreement": "The slab's 3 methods with dispersion agree on the sign, and span 0.39 eV, or 15% of r²SCAN+rVV10's value. RPBE, without dispersion, has the same sign as r²SCAN+rVV10.", "zero_point_term_to_add_eV": {"r²SCAN+rVV10": 0.06}}], "rate_constants": {"about": "log₁₀ of rates in s⁻¹ over one saddle at one site, by harmonic transition-state theory. Each takes its method's energies, and r²SCAN+rVV10's quantum vibrations of the atoms that the zero-point terms cover, with those under 50 cm⁻¹ raised to that. The spread is that of the methods with dispersion. It isn't the whole error, since tunnelling, other paths, anharmonic motion and the other atoms' entropy are left out. None is given where a barrier is too low for the theory, or from a molecule that the method binds by under 3kT. They haven't been checked against measurements, and aren't rates of growth or etching.", "tables": [{"of": "From the gas over the saddle. It's for a free site and an ideal gas at 1 Torr, and holds while adsorbed molecules mostly desorb again. None is given where they would mostly fill the site.", "rates": [{"celsius": 400, "log10_per_second": {"r²SCAN+rVV10": 0.2, "CCSD(T) on a cluster": -1.8, "HSE06-D3(BJ)": 1.0, "rev-vdW-DF2": 0.2, "RPBE": -5.3, "ωB97M-V on a cluster": -1.4}, "spread_in_decades": 2.8}, {"celsius": 600, "log10_per_second": {"r²SCAN+rVV10": 0.5, "CCSD(T) on a cluster": -1.1, "HSE06-D3(BJ)": 1.1, "rev-vdW-DF2": 0.5, "RPBE": -3.8, "ωB97M-V on a cluster": -0.8}, "spread_in_decades": 2.2}, {"celsius": 800, "log10_per_second": {"r²SCAN+rVV10": 0.7, "CCSD(T) on a cluster": -0.6, "HSE06-D3(BJ)": 1.2, "rev-vdW-DF2": 0.7, "RPBE": -2.7, "ωB97M-V on a cluster": -0.3}, "spread_in_decades": 1.8}, {"celsius": 1000, "log10_per_second": {"r²SCAN+rVV10": 0.9, "CCSD(T) on a cluster": -0.2, "HSE06-D3(BJ)": 1.3, "rev-vdW-DF2": 0.9, "RPBE": -2.0, "ωB97M-V on a cluster": 0.0}, "spread_in_decades": 1.5}]}, {"of": "From the adsorbed complex over the saddle. The molecule can desorb instead, so this doesn't rank gases by how readily they react.", "rates": [{"celsius": 400, "log10_per_second": {"r²SCAN+rVV10": 7.5, "CCSD(T) on a cluster": 5.7, "HSE06-D3(BJ)": 7.4, "rev-vdW-DF2": 7.7, "RPBE": null, "ωB97M-V on a cluster": 5.6}, "spread_in_decades": 2.1}, {"celsius": 600, "log10_per_second": {"r²SCAN+rVV10": 8.6, "CCSD(T) on a cluster": 7.2, "HSE06-D3(BJ)": 8.5, "rev-vdW-DF2": 8.8, "RPBE": null, "ωB97M-V on a cluster": 7.1}, "spread_in_decades": 1.7}, {"celsius": 800, "log10_per_second": {"r²SCAN+rVV10": 9.3, "CCSD(T) on a cluster": 8.1, "HSE06-D3(BJ)": 9.2, "rev-vdW-DF2": 9.4, "RPBE": null, "ωB97M-V on a cluster": 8.1}, "spread_in_decades": 1.3}, {"celsius": 1000, "log10_per_second": {"r²SCAN+rVV10": 9.8, "CCSD(T) on a cluster": 8.8, "HSE06-D3(BJ)": 9.7, "rev-vdW-DF2": 9.9, "RPBE": null, "ωB97M-V on a cluster": 8.7}, "spread_in_decades": 1.2}]}, {"of": "Backwards from the path's end over the saddle.", "rates": [{"celsius": 400, "log10_per_second": {"r²SCAN+rVV10": -6.7, "CCSD(T) on a cluster": -9.5, "HSE06-D3(BJ)": -7.3, "rev-vdW-DF2": -5.1, "RPBE": -4.0, "ωB97M-V on a cluster": -8.9}, "spread_in_decades": 4.4}, {"celsius": 600, "log10_per_second": {"r²SCAN+rVV10": -2.2, "CCSD(T) on a cluster": -4.4, "HSE06-D3(BJ)": -2.7, "rev-vdW-DF2": -1.0, "RPBE": -0.2, "ωB97M-V on a cluster": -3.9}, "spread_in_decades": 3.4}, {"celsius": 800, "log10_per_second": {"r²SCAN+rVV10": 0.6, "CCSD(T) on a cluster": -1.1, "HSE06-D3(BJ)": 0.2, "rev-vdW-DF2": 1.6, "RPBE": 2.3, "ωB97M-V on a cluster": -0.8}, "spread_in_decades": 2.7}, {"celsius": 1000, "log10_per_second": {"r²SCAN+rVV10": 2.6, "CCSD(T) on a cluster": 1.1, "HSE06-D3(BJ)": 2.2, "rev-vdW-DF2": 3.4, "RPBE": 4.0, "ωB97M-V on a cluster": 1.4}, "spread_in_decades": 2.3}]}]}, "notes": ["HSE06-D3(BJ)'s exact exchange is on VASP's coarser grid (PRECFOCK = Fast). "], "states": {"about": "All of these are r²SCAN+rVV10's, unless a key names another method. An atom's number is its place in the cell, and a bonded neighbour is any atom within about 1.3 times the sum of the covalent radii, which at a saddle can be a mere contact. Energies count from the surface before the step, with any arriving gas far away. An imaginary wavenumber is from DFT's curvature along a direction that the optimiser's model gave, so its size is roughly a lower limit. Stiff vibrations are the harmonic ones above 1300 cm⁻¹, of the atoms around the reacting bonds alone. A slab's gap and edges are those of the whole thin slab at its k-points, surface states and underside included, so they aren't the material's own. Those points omit Γ, so they can overstate even the slab's gap, and serve only to compare states. Where a molecule has no bound empty level, its LUMO is a state of its box. The dipole is the whole cell's, and is positive where its positive end is on top. Bader's charges are left out where their basins were doubtful, and on a slab with covalent bonds between like atoms, where their signs can mislead. Hirshfeld's are on another scale, and are usually several times smaller. ", "in_order": [{"state": "the surface before the step", "is": "a minimum", "stiff_vibrations_per_cm": [2134, 2159], "bonded_neighbours_Å": {"Si2": "Si5 2.28, Si4 2.37, Si14 2.41", "Si5": "Si2 2.28, Si17 2.32, Si3 2.34"}, "hirshfeld_charges_e": {"Si2": -0.07, "Si5": 0.1}, "gap_eV": {"r²SCAN+rVV10": 0.99, "HSE06-D3(BJ)": 1.4}, "band_edges_from_the_vacuum_eV": {"r²SCAN+rVV10": {"highest_filled": -5.14, "lowest_empty": -4.16}, "HSE06-D3(BJ)": {"highest_filled": -5.35, "lowest_empty": -3.95}}, "dipole_e_Å": -0.07}, {"state": "the arriving gas", "is": "a molecule of GeSiH₆", "lengths_Å": {"Ge83–Si84": 2.36}, "stiff_vibrations_per_cm": [2130, 2144, 2145, 2215, 2228, 2229], "bonded_neighbours_Å": {"Ge83": "H89 1.53, H88 1.53, H90 1.53, Si84 2.36", "Si84": "H86 1.48, H87 1.48, H85 1.48, Ge83 2.36"}, "hirshfeld_charges_e": {"Ge83": 0.18, "Si84": 0.23}, "homo_lumo_gap_eV": {"r²SCAN+rVV10": 7.08, "HSE06-D3(BJ)": 7.29}}, {"state": "the adsorbed complex", "is": "a minimum off the path, the lowest that was found with the gas whole, which may lie at another site", "energy_eV": -0.58, "lengths_Å": {"Ge83–Si84": 2.38, "H89–Si5": 1.82, "Ge83–Si5": 3.09}, "stiff_vibrations_per_cm": [1693, 2113, 2144, 2146, 2170, 2203, 2237, 2253], "bonded_neighbours_Å": {"Si5": "H89 1.82, Si2 2.32, Si17 2.34, Si3 2.35", "Ge83": "H88 1.52, H90 1.53, H89 1.61, Si84 2.38", "Si84": "H87 1.48, H85 1.48, H86 1.49, Ge83 2.38", "H89": "Ge83 1.61, Si5 1.82"}, "hirshfeld_charges_e": {"Si5": 0.09, "Ge83": 0.24, "Si84": 0.24, "H89": -0.05}, "gap_eV": {"r²SCAN+rVV10": 1.29, "HSE06-D3(BJ)": 1.73}, "dipole_e_Å": 0.35, "other_bonds_since_the_reactants": "Si5–H89 formed"}, {"state": "the path's start", "is": "a minimum", "energy_eV": -0.47, "lengths_Å": {"Ge83–Si2": 3.71, "Si84–Si5": 3.17, "Ge83–Si84": 2.36}, "other_bonds_since_the_reactants": "Si5–H86 formed"}, {"state": "the saddle", "is": "a saddle", "energy_eV": 0.1, "lengths_Å": {"Ge83–Si2": 2.71, "Si84–Si5": 2.46, "Ge83–Si84": 2.52}, "angles_deg": {"Si84–Ge83–Si2": 77, "Ge83–Si84–Si5": 95}, "stiff_vibrations_per_cm": [1394, 1792, 2045, 2123, 2135, 2152, 2184, 2216], "bonded_neighbours_Å": {"Si2": "Si4 2.36, Si5 2.36, Si14 2.38, Ge83 2.71", "Si5": "H86 1.66, Si3 2.34, Si17 2.36, Si2 2.36, Si84 2.46", "Ge83": "H88 1.53, H90 1.54, H89 1.59, Si84 2.52, Si2 2.71", "Si84": "H87 1.48, H85 1.49, H86 1.74, Si5 2.46, Ge83 2.52"}, "hirshfeld_charges_e": {"Si2": -0.02, "Si5": 0.06, "Ge83": 0.16, "Si84": 0.2}, "gap_eV": {"r²SCAN+rVV10": 1.57, "HSE06-D3(BJ)": 2.0}, "dipole_e_Å": -0.04, "other_bonds_since_the_reactants": "Si5–H86 formed"}, {"state": "the path's end", "is": "a minimum", "energy_eV": -2.59, "lengths_Å": {"Ge83–Si2": 2.4, "Si84–Si5": 2.36, "Ge83–Si84": 3.91}, "stiff_vibrations_per_cm": [2105, 2120, 2145, 2145, 2160, 2192, 2204, 2243], "bonded_neighbours_Å": {"Si2": "Si4 2.35, Si5 2.35, Si14 2.35, Ge83 2.40", "Si5": "Si2 2.35, Si3 2.35, Si17 2.35, Si84 2.36", "Ge83": "H90 1.52, H89 1.53, H88 1.53, Si2 2.40", "Si84": "H86 1.48, H85 1.49, H87 1.49, Si5 2.36"}, "hirshfeld_charges_e": {"Si2": 0.01, "Si5": 0.0, "Ge83": 0.17, "Si84": 0.2}, "gap_eV": {"r²SCAN+rVV10": 2.05, "HSE06-D3(BJ)": 2.48}, "dipole_e_Å": -0.03}]}, "structures": {"about": "Positions in Å of the reacting groups and the atoms that hold them, with the vacuum along +z. The slab is periodic in its plane, so two bonded atoms may be printed a cell apart. The minima and saddles are r²SCAN+rVV10's.", "the path's start": "Si2 3.78 1.12 15.16; Si3 7.68 1.37 14.84; Si4 2.00 2.65 14.85; Si5 5.60 2.43 14.57; Si14 3.86 0.05 13.03; Si17 5.75 4.11 12.94; Ge83 4.79 1.99 18.62; Si84 5.99 3.67 17.46; H85 7.46 3.49 17.53; H86 5.65 3.67 15.95; H87 5.61 5.04 17.88; H88 5.29 0.60 18.27; H89 5.09 2.27 20.10; H90 3.30 2.12 18.39", "the saddle": "Si2 3.88 1.25 15.02; Si3 7.74 1.36 14.88; Si4 2.00 2.67 14.88; Si5 5.77 2.64 14.78; Si14 3.82 0.03 12.98; Si17 5.77 4.10 12.93; Ge83 4.30 0.94 17.68; Si84 5.48 3.11 17.18; H85 6.76 3.30 17.92; H86 6.01 3.95 15.76; H87 4.56 4.22 17.52; H88 5.25 -0.25 17.68; H89 4.58 1.62 19.10; H90 2.83 0.54 17.92", "the path's end": "Si2 3.86 1.36 14.90; Si3 7.68 1.37 14.86; Si4 1.94 2.71 14.86; Si5 5.77 2.73 14.90; Si14 3.85 -0.02 12.99; Si17 5.77 4.10 12.99; Ge83 3.90 0.33 17.07; Si84 5.76 3.77 17.02; H85 6.93 3.28 17.79; H86 5.80 5.25 16.97; H87 4.52 3.37 17.74; H88 5.24 0.63 17.73; H89 2.80 0.98 17.92; H90 3.69 -1.18 17.07"}, "notes_on_the_results": {"doubts": ["Another proposed path, which might be lower, came to nothing in DFT. It reacted in another way first."]}, "run_times": ["relaxations with the learned potential PET-MAD and D3(BJ) (82 atoms): 22 s on 8 vCPUs (AMD EPYC).", "search for the step's paths with the learned potential PET-MAD and D3(BJ) (90 atoms): 2,156 s on 16 vCPUs (AMD EPYC).", "single points of a molecule or a capped cluster in HSE06-D3(BJ), ωB97M-V, r²SCAN+rVV10, in a triple-zeta basis, in PySCF, 5 runs (8 to 26 atoms): 36 to 385 s each on 8 vCPUs (AMD EPYC, Intel Xeon).", "CCSD(T) of a molecule or a capped cluster in a triple-zeta basis, with MP2 in a quadruple-zeta one, in PySCF, 2 runs (8 to 18 atoms): 25 to 248 s each on 8 vCPUs (AMD EPYC, Intel Xeon).", "CCSD(T) of a molecule or a capped cluster in a triple-zeta basis, with MP2 in a quadruple-zeta one, in PySCF, 3 runs (26 atoms): 1,164 to 1,629 s each on 16 vCPUs (AMD EPYC, Intel Xeon)."]}